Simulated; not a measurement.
{"formula": "CaZnOS", "space_group": "P6_3mc", "property": "point defect", "of": {"defect": "O vacancy"}, "method": {"name": "r²SCAN supercell at one k-point, searched from several starting structures in PBEsol, corrected for its size, and set against HSE06's band edges", "program": "VASP 6.6.1, with our DFT code for the band edges and the permittivity, and pydefect 0.10.1 for the correction", "known_error": "Seven anion vacancies' levels were 0.6 eV from measured ones on average; formation energies were 0.5 eV off for Schottky and Frenkel pairs, nearly all in halides, and a like calculation of neutral oxygen vacancies was 0.8 eV off."}, "notes": ["Charges from +2 to 0 were calculated, in a supercell of 56 atoms whose images lie 9.9 Å apart. There, at one mean-value k-point, away from Γ, VASP relaxed six defect structures with PBEsol, and then, with r²SCAN, the best at each charge that the defect held. A relaxation stops, often at its first step in the second functional, once it is predicted to gain under 4 meV more in the first or 8 meV in the second, and that gain is counted. One that runs out of steps may have up to 50 meV left. The size correction (after Kumagai and Oba) uses a static permittivity of 10.3.", "The remaining notes are on the crystal's structure and ground state.", "The gap in r²SCAN is typically 20 to 30% too narrow, by our tests."], "caution": "Some of these results are doubtful; see the notes after them.", "values": {"host_band_gap_eV": 4.04, "stable_charges": [2, 1, 0], "further_charges_may_be_stable": true, "transition_levels": [{"charges": "+2/+1", "above_valence_band_eV": 1.4, "below_conduction_band_eV": 2.64}, {"charges": "+1/0", "above_valence_band_eV": 1.78, "below_conduction_band_eV": 2.26}], "formation_energy_with_fermi_level_at_valence_band_top_eV": {"+2": -1.54, "+1": -0.14, "0": 1.64}, "formation_energy_with_fermi_level_in_mid_gap_eV": 1.64, "growth_for_these_energies": {"favours_the_defect": "most", "chemical_potentials_from_elements_at_0_K_eV": {"O": -3.48}, "in_equilibrium_with": ["the phases into which the crystal would decompose, in its place", "elemental Zn", "solid CaO from the Materials Project", "solid ZnS from the Materials Project", "solid CaS from the Materials Project"]}, "opposite_growth": {"chemical_potentials_from_elements_at_0_K_eV": {"O": -2.31}, "in_equilibrium_with": ["the phases into which the crystal would decompose, in its place", "solid CaO from the Materials Project", "solid ZnS from the Materials Project", "solid ZnO from the Materials Project", "solid CaSO₄ from the Materials Project"], "adds_to_formation_energy_eV": 1.17}, "unpaired_electrons": {"+2": 0, "+1": 1, "0": 0}, "capture_of_a_carrier": {"charge_before": 1, "captures": "electron", "zero_phonon_line_eV": 2.26, "relaxation_energy_eV": 0.84, "mean_phonon_energy_meV": 28, "huang_rhys_factor": 30.2, "classical_barrier_to_nonradiative_capture_eV": 0.6, "emission_peak_if_radiative_eV": 1.42, "emission_width_at_300_K_eV": 0.51}}, "structure": {"cell": {"a": 3.75, "c": 11.333}, "sites": [["Ca", "2b", "1/3", "2/3", 0], ["Zn", "2a", 0, 0, 0.229], ["O", "2a", 0, 0, 0.0616], ["S", "2b", "1/3", "2/3", 0.3107]], "relaxed_in": "r²SCAN", "starting_structure": "a calculated one from the Materials Project"}, "ground_state": {"method": "r²SCAN", "program": "our DFT code", "energy_above_hull_meV_per_atom": 5, "magnetic_order": "none"}, "notes_on_the_results": {"notes": ["Aligned by the mean electrostatic potential, HSE06's valence-band top lies 0.49 eV below r²SCAN's, and its conduction-band bottom 0.15 eV above r²SCAN's, whose gap is 3.40 eV with the supercell's settings. Unless it is said below, a deep level stays put while those edges move, so its depth changes by that edge's shift.", "At a charge of +2, its nearest Zn (at first 1.90 Å away) moves about 0.6 Å outwards, and its 3 nearest Ca (at first 2.28 Å away) move about 0.3 Å outwards. At a charge of +1, with one unpaired electron and 38% of the atoms' spin on one Zn, its nearest Zn (at first 1.90 Å away) moves about 0.05 Å inwards, and its 3 nearest Ca (at first 2.28 Å away) move about 0.15 Å outwards. At a charge of 0, its nearest Zn (at first 1.90 Å away) moves about 0.5 Å inwards, and its 3 nearest Ca (at first 2.28 Å away) move about 0.1 Å outwards.", "These energies put the crystal 5 meV per atom above its competing phases of other formulas, which is within the functional's error, so it is taken as level with them, which narrows the chemical potentials' range or fixes them.", "At a charge of +1 the defect can capture an electron from the conduction-band bottom, which frees 2.26 eV. The atoms then move, by 3.6 amu^½ Å in mass-weighted distance, and give 0.84 eV to phonons, so the emission peaks at 1.42 eV. Of that relaxation, 0.23 eV is the correction for the cell's size, mostly for the ions' polarisation beyond it. The motion and its forces are only those within the cell. By the forces that set off that motion, the phonons' mean energy is 28 meV, and so the Huang–Rhys factor is 30. That makes the band 0.36 eV wide at half its height in the cold, and 0.51 eV at 300 K. The two states' parabolas cross 0.60 eV up, which is the classical barrier to capture without light. Any error in HSE06's gap passes into these energies. Stiff modes rule the phonons' mean energy, so the Huang–Rhys factor is a lower bound. In our tests in GaN, this method's emission peaks were 0.15 to 0.9 eV too low.", "No run was made at a negative charge, since the search stops where PBEsol shows no level of the defect's own for more electrons, so such a state isn't ruled out.", "O₂ is taken as no richer than at 1000 K and 1 bar, and all else is at 0 K. With the Fermi level less than 0.77 eV above the valence-band top its energy is below zero, so it would form until it had pushed the Fermi level back.", "HSE06 often makes so wide a gap too narrow, by a few tenths of an eV or, in the widest, by over 2 eV, so levels may lie further from one edge or both than is given, and one just inside the true gap may be missed. The edges' error also passes into the formation energies of charged states, and of those with a shallow or localised carrier."]}, "run_times": {"this_property": ["Our DFT code, r²SCAN single point (8 atoms, 72 k-points): 8 s on 4 vCPUs (Intel Xeon Platinum 8223CL).", "Our DFT code, HSE06 single point (8 atoms, 50 k-points): 16 s on 16 vCPUs (Intel Xeon).", "Our DFT code, r²SCAN single point with band energies (8 atoms, 192 k-points, bands at 4 k-points): 11 s on 4 vCPUs (Intel Xeon).", "Our DFT code, r²SCAN DFPT Γ-point phonons, permittivity and Born charges with their ground state (8 atoms, 72 k-points, further k-points of its own for the field's response): 42 s on 4 vCPUs (AMD EPYC).", "pydefect, finite-size charge corrections, 7 runs: 2 to 3 s each on 4 vCPUs, summing to 15 s.", "Its runs, timed or not, include those on the perfect crystal, and any on an element, but not those behind its hull of competing phases."]}}